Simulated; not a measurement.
{"formula": "BaBPO5", "space_group": "P3_121", "property": "dielectric response", "method": {"name": "r²SCAN perturbation theory, at 0 K", "program": "dft", "known_error": "In our tests against measurements, in r²SCAN, electronic permittivities of main-group and closed-shell compounds were typically 4% too high (65 crystals), and static ones under 20 were 4% off (85, mostly measured at room temperature)."}, "notes": ["The indices and the reflectance, at normal incidence, hold well below the gap and above the vibrations, and the polarisability is by Clausius and Mossotti's relation. A single permittivity is a mean over directions, and the single index and the reflectance follow from the mean electronic permittivity. The principal indices are listed lowest first, and the birefringence is their spread.", "Tensors have x along a and y in the plane of a and b, and a Born tensor is that of the atom at its site's listed position, with a row for each direction of the field. An element's sites are numbered in the structure's order.", "The listed frequencies are harmonic, at Γ and transverse, with each degenerate set given once. Stability away from Γ wasn't calculated.", "The static permittivity is for a cell that keeps its shape, so it leaves out any part from a piezoelectric strain.", "The remaining notes are on the crystal's structure and ground state.", "The gap in r²SCAN is typically 20 to 30% too narrow, by our tests."], "values": {"static_permittivity": 7.82, "electronic_permittivity": 2.76, "ionic_permittivity": 5.05, "refractive_index": 1.66, "principal_refractive_indices": [1.653, 1.653, 1.682], "birefringence": 0.029, "reflectance_below_the_gap": 0.062, "electronic_polarisability_Å3_per_formula_unit": 9.09, "static_permittivity_tensor": [[7.8, 0, 0], [0, 7.8, 0], [0, 0, 7.85]], "electronic_permittivity_tensor": [[2.73, 0, 0], [0, 2.73, 0], [0, 0, 2.83]], "born_charges_e": [{"site": "Ba", "mean": 2.75, "tensor": [[2.63, 0, 0], [0, 2.83, 0.13], [0, 0.26, 2.79]]}, {"site": "B", "mean": 2.56, "tensor": [[2.29, 0, 0], [0, 2.59, -0.35], [0, -0.28, 2.81]]}, {"site": "P", "mean": 3.47, "tensor": [[3.65, 0, 0], [0, 3.07, -0.19], [0, -0.1, 3.68]]}, {"site": "O1", "mean": -1.79, "tensor": [[-1.36, 0, 0], [0, -1.58, -0.51], [0, -0.5, -2.45]]}, {"site": "O2", "mean": -1.82, "tensor": [[-1.9, 0.58, 0.52], [0.5, -1.91, -0.3], [0.55, -0.35, -1.63]]}, {"site": "O3", "mean": -1.68, "tensor": [[-1.11, -0.17, -0.15], [-0.25, -2.14, -0.45], [-0.14, -0.42, -1.78]]}], "infrared_active_frequencies_cm-1": [85, 91, 95, 100, 116, 126, 129, 147, 156, 175, 228, 260, 282, 346, 367, 394, 462, 512, 512, 539, 543, 567, 610, 649, 748, 810, 858, 874, 889, 933, 975, 1017, 1093, 1159, 1191, 1193], "permittivity_that_each_adds": [0.05, 0.01, 0.13, 0.0, 0.24, 0.09, 1.96, 1.0, 0.01, 0.14, 0.01, 0.0, 0.01, 0.07, 0.0, 0.04, 0.02, 0.02, 0.13, 0.01, 0.13, 0.0, 0.0, 0.05, 0.06, 0.04, 0.07, 0.11, 0.05, 0.34, 0.13, 0.04, 0.01, 0.01, 0.06, 0.03], "other_optical_frequencies_cm-1": [88, 220, 268, 356, 416, 526, 670, 938, 1035, 1100], "highest_polar_longitudinal_frequency_cm-1": 1249}, "structure": {"cell": {"a": 7.136, "c": 6.996}, "sites": [["Ba", "3a", 0.3939, 0, "1/3"], ["B", "3a", 0.9068, 0, "1/3"], ["P", "3b", 0.389, 0, "5/6"], ["O", "3b", 0.9596, 0, "5/6"], ["O", "6c", 0.1391, 0.3216, 0.0368], ["O", "6c", 0.1432, 0.5702, 0.2994]], "relaxed_in": "r²SCAN", "starting_structure": "a calculated one from the Materials Project"}, "ground_state": {"method": "r²SCAN", "program": "dft", "energy_above_hull_meV_per_atom": 0, "magnetic_order": "none"}, "notes_on_the_results": {"notes": ["Of the 5.05 that the ions add to the mean permittivity, 1.96 comes from the vibration at 129 cm⁻¹ (kinetic energy 46% O and 41% Ba) and 1.00 from that at 147 cm⁻¹ (45% Ba, 40% O and 12% P). The lowest vibration that adds 0.1 or more is at 95 cm⁻¹ (92% Ba), and adds 0.13. The polar vibrations' mean frequency, weighted by what each adds and taken over inverse squares, is 154 cm⁻¹.", "The lowest optical vibration's kinetic energy is 66% Ba and 30% O, and the highest one's 54% O and 39% P."]}, "run_times": {"this_property": ["r²SCAN DFPT Γ-point phonons, permittivity and Born charges with their ground state (24 atoms, 48 k-points, further k-points of its own for the field's response): 60 s on 16 vCPUs (AMD EPYC)."]}}